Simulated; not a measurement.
{"formula": "K5USe5", "space_group": "C2/m", "property": "relaxed structure and formation energy", "method": {"name": "r²SCAN+rVV10", "program": "dft", "known_error": "On compounds of Pa to Cm in our tests, with or without rVV10, it missed over 50 measured formation enthalpies by 0.07 to 0.08 eV per atom and 147 volumes by 2.2% on average. Its competing phases and elements may have used any of our builds. Put on one zero, their energies agreed within 0.13 meV per atom in nine of ten, but about one magnetic run in fifty ended in another state."}, "notes": ["A learned potential took the relaxation's first steps, and DFT finished it. No distortion of lower symmetry was looked for, except any that an order of spins or orbitals brings, so the crystal may be unstable against one.", "The values with spin–orbit coupling rest on a further run, with no atom moved and the spins started along c. All the others leave it out. With Pa to Cm we haven't tested the coupling's effect on the formation energy against measurement, and it can differ much between functionals and between programs.", "The hull is built from a list of measured and predicted phases of these elements, in the same method. Most of those were relaxed by a learned potential and then loosely by DFT, which in a few left the potential's cell as it was.", "In our tests the cohesive energies of Th to Cm missed by up to 1 eV per atom.", "A label such as K1 counts that element's sites, in the structure's order.", "The formation energy is relative to bcc K, α-U and trigonal Se.", "Our list of phases has no other structure of this formula, so none was compared.", "A partly filled 5f shell has several states in r²SCAN, and a calculation can end in one that is up to 0.1 eV per atom above the lowest, with another gap and another ranking of the magnetic orders.", "The moments on uranium are the spins alone, without the orbital moment, which opposes the spin and is usually as large or larger. The real moments on uranium, and their order, may be quite different, or they may vanish.", "Uranium has no stable isotope, so this crystal is radioactive.", "Its gap is called direct or indirect in the zone of the magnetic cell, which is twice as large as the crystal's primitive cell and folds its bands. r²SCAN puts the filled 5f levels of uranium too high and the empty ones too low, so the real gap may be much wider than r²SCAN's.", "With spin–orbit coupling a gap in r²SCAN+rVV10 is usually too narrow, so it needn't be nearer the real one than the gap without.", "r²SCAN+rVV10 can choose the wrong magnetic order, or give one to a crystal that really has none."], "caution": "Some of these results are doubtful; see the notes after them.", "values": {"formation_energy_eV_per_atom": -1.4, "energy_above_hull_meV_per_atom": 47, "cohesive_energy_eV_per_atom": 3.59, "band_gap_eV": 1.25, "gap_is_direct": false, "least_direct_gap_eV": 1.28, "density_g_per_cm3": 3.64, "volume_Å3_per_atom": 34.34, "magnetic_order": "antiferromagnetic", "kind_of_order_is_decided_in_this_method": true, "net_moment_μB_per_formula_unit": 0.0, "formation_energy_with_spin_orbit_eV_per_atom": -1.408, "band_gap_with_spin_orbit_eV": 1.04, "dimensions_of_bonding": 3, "is_polar": false, "nearest_neighbours_Å": {"U–Se": 2.72, "K–Se": 3.1}, "neighbours": {"K1": "4 Se (2 at 3.10 and 2 at 3.20 Å) [KSe₄ square, angles 76 to 104°]", "K2": "5 Se at 3.14 to 3.48 Å [distorted KSe₅ square pyramid]", "K3": "5 Se at 3.11 to 3.35 Å", "U": "6 Se (2 at 2.72, 2 at 2.76 and 2 at 3.05 Å) [USe₆ octahedron, uneven bonds]", "Se1": "2 U at 3.05 Å and 4 K at 3.31 Å", "Se2 and Se3": "1 U at 2.72 to 2.76 Å and 5 K at 3.10 to 3.48 Å"}, "lowest_mixture_of_other_formulas": [{"formula": "K3USe4", "space_group": "P2/c", "share_of_atoms": 0.727, "formation_energy_eV_per_atom": -1.505, "structure_is_from": "Alexandria"}, {"formula": "K2Se", "space_group": "Fm-3m", "share_of_atoms": 0.273, "formation_energy_eV_per_atom": -1.292, "structure_is_from": "the Materials Project"}], "energy_above_that_mixture_meV_per_atom": 47}, "structure": {"cell": {"a": 14.882, "b": 6.091, "c": 8.825, "beta": 109.22}, "sites": [["K", "2a", 0, 0, 0], ["K", "4i", 0.3034, 0, 0.184], ["K", "4i", 0.3251, 0, 0.6546], ["U", "2c", 0, 0, 0.5], ["Se", "2d", 0, 0.5, 0.5], ["Se", "4i", 0.1341, 0, 0.3529], ["Se", "4i", 0.1419, 0, 0.7955]], "relaxed_in": "r²SCAN+rVV10", "before_relaxation": {"source": "a calculated one from the Alexandria database", "space_group": "C2/m", "cell": {"a": 15.123, "b": 6.137, "c": 8.962, "beta": 108.65}, "sites": [["K", "2a", 0, 0, 0], ["K", "4i", 0.305, 0, 0.1846], ["K", "4i", 0.322, 0, 0.646], ["U", "2c", 0, 0, 0.5], ["Se", "2d", 0, 0.5, 0.5], ["Se", "4i", 0.1315, 0, 0.3494], ["Se", "4i", 0.1399, 0, 0.7897]]}}, "notes_on_the_results": {"notes": ["Through its 6 Se, U shares corners with 2 U (U–Se–U 180°). That count leaves out K.", "Its band edges weren't searched for again with spin–orbit coupling, so its gap with that may be too wide."]}, "run_times": {"relaxation_and_ground_state": ["The learned potential PET-OMat, first guess at the structure, which DFT may not use (11 atoms): 7 s on 4 vCPUs (AMD EPYC).", "r²SCAN+rVV10 single point, 5 runs (11 atoms): from 19 s (30 k-points, light settings) to 55 s (30 k-points, spin-polarised) on 4 vCPUs (Intel Xeon), summing to 2.7 min.", "r²SCAN+rVV10 single point, 9 runs (spin-polarised): from 15 s (22 atoms, 24 k-points, light settings) to 65 s (22 atoms, 60 k-points) on 16 vCPUs (Intel Xeon), summing to 3.7 min.", "r²SCAN+rVV10 relaxation (11 atoms, 30 k-points, spin-polarised, 7 steps): 2.2 min on 16 vCPUs (Intel Xeon).", "r²SCAN+rVV10 single point with band energies, 3 runs (22 atoms, spin-polarised): from 29 s (8 k-points, bands at 11 k-points) to 2.3 min (60 k-points, bands at 70 k-points) on 16 vCPUs, summing to 3.8 min.", "r²SCAN+rVV10+SOC single point with band energies (22 atoms, 8 k-points, bands at 11 k-points): 65 s on 16 vCPUs (Intel Xeon).", "Together these used 3.0 vCPU-hours."]}}